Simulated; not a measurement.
{"material": "amorphous SiO₂/largely crystalline HfO₂ with an oxide layer of 75% Ti and 25% Sn", "family": "dipole layers between amorphous silica and largely crystalline hafnia", "design": {"dopant": "Sn", "codopant": "Ti", "share": 75}, "added_cations_1e14_per_cm2": {"Sn": 1.81, "Ti": 5.44}, "method": "Learned potentials made this structure. NEP89 quenched the two films, and PET-MAD relaxed them, and then, with every mass set to 25 u, melted the middle of the stack at 5000 K, held it at 3200 K for 4.5 ps, cooled it to 1400 K in 9 ps and then to 100 K, and relaxed it. r²SCAN at 500 eV (PAW, Γ point, dipole correction) then relaxed it for up to 12 steps, towards 0.12 eV/Å. Atoms tagged 0 stayed where the potentials put them, and those tagged 2 moved as one body. The undoped stacks' and crystalline oxides' values were calculated beforehand in the DFT code, with the same PAW files. A threshold shift is the vacuum step of a blank, which is the same stack with a layer of HfO₂, less this stack's.", "check_against_measurements": "This method missed its check: for six elements, differences between mean shifts were 0.32 V off, where 0.25 was allowed and predicting no change gives 0.44. That supports a large change's direction, and not its size. The other quantities are unchecked. No measured shift was compared for Sn. Measured with Ti alone, in other stacks: about +0.25 V for 1 nm of its oxide (Maeng et al., Applied Physics Letters 96, 082905, 2010).", "limits": "There is no silicon channel, gate metal or fixed charge, and the layer was put at the interface by hand. The potentials have no explicit long-range electrostatics. PET-MAD's energies favour large dipoles more than r²SCAN's do, so it probably exaggerates differences between layers. The slab's free faces can set its gap. The melt's height is fixed by an assumed volume for each oxide, which the added thickness mostly repeats.", "note": "This is one small glass. Its step scatters from glass to glass by 0.6 to 1.2 V, depending on the layer, so only the mean of many is a prediction. A state's shares are as the DFT code divides it among the atoms, and another division would give other shares.", "zero_of_the_shifts": "The blank only adds HfO₂ to HfO₂, which should shift nothing, yet its vacuum step lies 0.26 ± 0.05 V from that of the stack with no layer, for an unknown cause. So the zero of these shifts is unsure by about that much, and those from the blank were mostly more negative than the measured ones. This layer's mean shift is negative from the blank and positive from the stack with no layer, so the calculation doesn't show which way it moves a threshold.", "threshold_shift_of_all_cells_V": {"mean": -0.15, "standard_error": 0.065, "cells": 123, "mean_from_the_stack_with_no_layer": 0.126}, "r2SCAN": {"vacuum_step_hafnia_less_silica_eV": -1.558, "slab_gap_eV": 3.21, "highest_filled_state_shares": {"O": 0.94, "Si": 0.02, "Hf": 0.01, "Ti": 0.02, "Sn": 0.0}, "lowest_empty_state_shares": {"O": 0.22, "Si": 0.0, "Hf": 0.02, "Ti": 0.73, "Sn": 0.03}, "threshold_shift_V": 0.163, "largest_force_left_eV_per_angstrom": 0.108, "dopants": {"Sn": {"effective_coordination_number": 3.97, "oxygen_bond_angstrom": 1.956, "share_of_its_oxygens_on_Si": 0.38, "share_of_its_oxygens_on_Hf": 0.38}, "Ti": {"effective_coordination_number": 4.46, "oxygen_bond_angstrom": 1.893, "share_of_its_oxygens_on_Si": 0.25, "share_of_its_oxygens_on_Hf": 0.5}}, "Si_O_Si_bridges": 44, "oxygens_on_one_Si": 8, "O_O_bonds": 0}, "structure_from_the_learned_potentials": {"cell_angstrom": [10.5, 10.5, 29.0], "elements": "O O Si O Si O O O O O Si Si O O O O O O O Si O O Si O O O O O Si O O O O Si O Si O Si O O Si O O O Si O O O Si O Si Si Si Si Si O O O O O O O O O Si Si Si Si O Si O Si O O O Hf O O O O O O O Hf Hf O O O O O Hf Hf O O O O O O Hf Hf O O Hf O Hf O O Hf Hf O Hf Hf O O Hf O Hf O O Hf O O O O O O Hf O Hf O O Hf O O O Hf O Hf Hf O O Hf Hf O O Ti O O O Sn O Ti O O O Ti O Ti O O O O O Ti O Sn Ti O", "tags": "111011001000011111000100110010101011101010011011010000000011000001111111212212121112222111212211112111111221122112221222212122221122111211222112111111111111111111111111", "positions_angstrom": [[1.242, 5.733, 11.845], [10.418, 3.983, 9.62], [2.047, 0.62, 9.567], [2.556, 7.418, 8.777], [10.35, 2.704, 10.68], [4.004, 0.966, 14.899], [2.048, 0.667, 7.95], [3.734, 3.728, 6.016], [1.644, 9.577, 9.898], [0.396, 8.59, 7.732], [4.088, 7.032, 8.427], [5.14, 9.681, 6.898], [4.251, 5.845, 7.339], [7.733, 0.593, 16.362], [5.005, 10.327, 11.943], [7.418, 3.904, 12.593], [0.219, 7.367, 10.074], [10.273, 7.56, 12.778], [7.866, 5.01, 7.628], [4.957, 4.532, 6.701], [5.914, 10.472, 8.099], [8.182, 0.04, 9.383], [1.022, 4.642, 8.59], [4.654, 8.32, 7.637], [6.212, 1.579, 10.395], [6.507, 8.908, 10.366], [7.579, 8.41, 7.928], [7.849, 2.363, 8.367], [4.987, 1.85, 13.957], [9.134, 9.117, 5.856], [6.582, 1.402, 13.91], [1.551, 3.405, 7.678], [7.203, 4.3, 9.995], [1.189, 8.236, 9.081], [6.742, 8.759, 13.204], [10.417, 6.597, 11.483], [4.662, 7.834, 11.963], [7.139, 3.821, 8.447], [3.895, 5.388, 11.661], [9.204, 5.132, 5.484], [2.447, 4.88, 11.195], [6.347, 9.361, 5.822], [3.873, 10.435, 6.225], [2.278, 4.99, 9.577], [5.825, 8.967, 11.858], [7.524, 7.031, 5.741], [6.504, 6.112, 11.709], [0.897, 1.591, 10.145], [2.306, 0.413, 6.366], [3.522, 1.059, 10.145], [7.704, 5.474, 6.079], [7.001, 9.549, 8.922], [0.225, 5.644, 5.872], [2.143, 3.384, 6.136], [7.676, 8.526, 6.303], [5.615, 3.677, 7.918], [6.231, 4.824, 5.672], [2.024, 1.841, 5.633], [5.005, 6.61, 9.647], [8.846, 2.119, 10.759], [0.423, 7.21, 5.416], [0.58, 5.734, 7.466], [1.295, 9.807, 5.701], [1.266, 4.502, 5.308], [0.193, 8.676, 6.141], [5.01, 6.437, 11.243], [7.616, 4.98, 11.404], [7.731, 1.539, 9.769], [9.063, 5.708, 11.364], [1.489, 2.854, 13.013], [1.659, 1.25, 13.186], [4.8, 1.211, 11.143], [9.237, 6.987, 21.858], [2.552, 3.047, 17.493], [7.487, 9.74, 23.631], [5.74, 8.451, 23.252], [4.0, 0.446, 20.083], [2.241, 4.467, 21.668], [4.214, 8.543, 19.314], [3.991, 2.057, 23.69], [0.274, 4.055, 16.503], [5.348, 3.194, 17.671], [4.384, 8.21, 15.63], [9.243, 3.209, 23.256], [0.489, 0.623, 22.157], [5.745, 4.459, 21.671], [0.493, 2.057, 23.685], [7.291, 3.192, 19.471], [1.906, 5.478, 17.93], [5.678, 0.655, 18.114], [9.238, 8.452, 23.25], [9.323, 9.525, 19.618], [3.984, 9.742, 23.626], [7.488, 7.3, 23.678], [0.629, 8.313, 19.78], [0.401, 0.409, 19.985], [9.324, 8.018, 17.928], [1.884, 3.613, 14.415], [7.489, 5.868, 22.152], [7.211, 2.071, 17.686], [9.688, 10.444, 17.865], [7.464, 5.675, 19.994], [5.78, 9.736, 19.602], [9.132, 5.446, 17.968], [2.442, 9.399, 19.49], [3.986, 7.302, 23.678], [3.989, 4.497, 23.623], [2.278, 4.343, 19.531], [5.376, 4.733, 16.111], [0.484, 9.743, 23.622], [3.987, 5.87, 22.152], [3.952, 1.717, 18.397], [7.637, 0.334, 20.006], [7.493, 2.055, 23.692], [3.99, 0.623, 22.164], [0.491, 4.498, 23.619], [0.5, 6.863, 18.383], [5.743, 9.71, 21.673], [2.24, 6.99, 21.854], [5.743, 3.206, 23.258], [2.242, 1.738, 21.869], [2.37, 0.426, 18.148], [5.739, 6.984, 21.861], [0.836, 1.213, 16.115], [2.236, 9.713, 21.668], [9.241, 4.462, 21.668], [2.242, 3.209, 23.254], [5.742, 1.734, 21.876], [0.51, 1.527, 18.067], [0.615, 3.109, 19.492], [9.24, 1.738, 21.872], [7.49, 0.621, 22.165], [0.415, 5.613, 20.011], [3.554, 5.528, 15.947], [7.188, 8.258, 16.549], [2.238, 8.454, 23.247], [7.333, 8.392, 19.465], [5.614, 4.467, 19.531], [0.488, 5.872, 22.146], [7.494, 4.496, 23.626], [9.233, 9.713, 21.671], [9.219, 4.055, 19.514], [7.584, 6.846, 18.26], [0.489, 7.302, 23.674], [9.221, 6.129, 15.102], [7.375, 3.033, 14.159], [1.244, 6.52, 15.528], [3.944, 3.1, 19.805], [6.332, 5.961, 14.921], [6.154, 7.888, 14.87], [2.42, 3.394, 11.776], [8.64, 9.576, 16.539], [0.058, 3.098, 12.244], [4.537, 2.17, 12.424], [1.868, 8.914, 14.924], [2.719, 7.618, 16.023], [2.057, 8.135, 17.668], [9.168, 4.462, 15.902], [5.269, 3.329, 14.632], [7.358, 3.651, 16.19], [3.957, 5.59, 20.038], [9.173, 2.564, 18.01], [9.575, 8.996, 15.134], [2.017, 4.353, 16.16], [5.94, 5.733, 17.852], [2.069, 0.393, 14.891], [10.386, 7.45, 14.582], [9.123, 3.258, 14.545]]}, "structure_after_r2SCAN": {"cell_angstrom": [10.5, 10.5, 29.0], "elements": "O O Si O Si O O O O O Si Si O O O O O O O Si O O Si O O O O O Si O O O O Si O Si O Si O O Si O O O Si O O O Si O Si Si Si Si Si O O O O O O O O O Si Si Si Si O Si O Si O O O Hf O O O O O O O Hf Hf O O O O O Hf Hf O O O O O O Hf Hf O O Hf O Hf O O Hf Hf O Hf Hf O O Hf O Hf O O Hf O O O O O O Hf O Hf O O Hf O O O Hf O Hf Hf O O Hf Hf O O Ti O O O Sn O Ti O O O Ti O Ti O O O O O Ti O Sn Ti O", "tags": "111011001000011111000100110010101011101010011011010000000011000001111111212212121112222111212211112111111221122112221222212122221122111211222112111111111111111111111111", "positions_angstrom": [[1.148, 5.712, 11.812], [10.417, 3.987, 9.614], [2.03, 0.616, 9.555], [2.556, 7.418, 8.777], [10.34, 2.684, 10.636], [4.178, 1.179, 14.804], [2.048, 0.667, 7.95], [3.734, 3.728, 6.016], [1.655, 9.566, 9.909], [0.396, 8.59, 7.732], [4.088, 7.032, 8.427], [5.14, 9.681, 6.898], [4.251, 5.845, 7.339], [8.062, 1.404, 15.852], [4.884, 10.386, 11.851], [7.594, 3.899, 12.668], [0.19, 7.323, 9.977], [10.368, 7.792, 12.547], [7.866, 5.01, 7.628], [4.957, 4.532, 6.701], [5.914, 10.472, 8.099], [8.176, 0.032, 9.409], [1.022, 4.642, 8.59], [4.654, 8.32, 7.637], [6.194, 1.586, 10.337], [6.435, 8.904, 10.297], [7.579, 8.41, 7.928], [7.849, 2.363, 8.367], [5.179, 2.018, 13.82], [9.134, 9.117, 5.856], [6.701, 1.458, 13.675], [1.551, 3.405, 7.678], [7.23, 4.28, 10.009], [1.189, 8.236, 9.081], [6.897, 9.09, 12.984], [10.378, 6.632, 11.408], [4.776, 7.886, 12.072], [7.139, 3.821, 8.447], [3.771, 5.56, 11.729], [9.204, 5.132, 5.484], [2.41, 4.966, 11.138], [6.347, 9.361, 5.822], [3.873, 10.435, 6.225], [2.273, 5.074, 9.528], [5.813, 9.099, 11.773], [7.524, 7.031, 5.741], [6.433, 5.993, 11.751], [0.833, 1.546, 10.083], [2.306, 0.413, 6.366], [3.482, 1.14, 10.099], [7.704, 5.474, 6.079], [7.001, 9.549, 8.922], [0.225, 5.644, 5.872], [2.143, 3.384, 6.136], [7.676, 8.526, 6.303], [5.615, 3.677, 7.918], [6.231, 4.824, 5.672], [2.024, 1.841, 5.633], [4.961, 6.65, 9.7], [8.831, 2.129, 10.76], [0.423, 7.21, 5.416], [0.58, 5.734, 7.466], [1.295, 9.807, 5.701], [1.266, 4.502, 5.308], [0.193, 8.676, 6.141], [4.992, 6.482, 11.3], [7.617, 4.947, 11.44], [7.726, 1.54, 9.765], [9.004, 5.796, 11.374], [1.622, 2.872, 12.817], [1.917, 1.297, 12.985], [4.766, 1.297, 11.078], [9.485, 7.69, 21.386], [2.832, 3.635, 17.108], [7.736, 10.443, 23.159], [5.988, 9.154, 22.78], [4.244, 1.076, 19.622], [2.49, 5.17, 21.196], [4.383, 9.13, 18.91], [4.239, 2.76, 23.218], [0.575, 4.391, 16.311], [5.732, 3.688, 17.416], [4.521, 8.547, 15.441], [9.492, 3.912, 22.784], [0.737, 1.326, 21.685], [5.993, 5.162, 21.199], [0.741, 2.76, 23.213], [7.609, 3.884, 19.189], [2.229, 6.214, 17.432], [5.869, 1.11, 17.614], [9.486, 9.155, 22.778], [9.588, 10.138, 19.141], [4.233, 10.444, 23.154], [7.737, 8.003, 23.206], [0.806, 8.952, 19.397], [0.658, 1.055, 19.488], [9.568, 8.636, 17.503], [2.073, 3.798, 14.105], [7.737, 6.571, 21.679], [7.51, 2.462, 17.673], [9.862, 11.085, 17.41], [7.68, 6.401, 19.566], [5.95, 10.268, 19.135], [9.415, 6.051, 17.602], [2.617, 10.035, 19.042], [4.234, 8.005, 23.205], [4.237, 5.2, 23.151], [2.584, 4.997, 19.044], [5.745, 5.101, 15.725], [0.733, 10.446, 23.15], [4.236, 6.573, 21.679], [4.206, 2.304, 17.952], [7.831, 1.124, 19.386], [7.741, 2.758, 23.22], [4.238, 1.326, 21.692], [0.739, 5.201, 23.147], [0.702, 7.485, 17.998], [5.991, 10.413, 21.201], [2.488, 7.693, 21.382], [5.992, 3.908, 22.786], [2.49, 2.44, 21.397], [2.616, 1.011, 17.681], [5.987, 7.687, 21.389], [1.05, 1.588, 15.692], [2.485, 10.416, 21.196], [9.49, 5.165, 21.196], [2.49, 3.912, 22.782], [5.99, 2.437, 21.404], [0.776, 2.207, 17.572], [0.933, 3.758, 19.075], [9.488, 2.441, 21.4], [7.739, 1.324, 21.692], [0.711, 6.242, 19.574], [3.889, 5.84, 15.562], [7.394, 8.945, 16.194], [2.486, 9.157, 22.775], [7.604, 9.069, 19.031], [5.884, 5.089, 19.099], [0.736, 6.575, 21.674], [7.742, 5.199, 23.154], [9.481, 10.416, 21.199], [9.554, 4.671, 19.119], [7.846, 7.454, 17.841], [0.738, 8.005, 23.201], [9.558, 6.578, 14.91], [7.701, 2.955, 14.239], [1.589, 6.687, 15.01], [4.188, 3.731, 19.371], [6.629, 6.428, 14.617], [6.294, 8.321, 14.662], [2.451, 3.422, 11.527], [8.866, 10.256, 16.039], [0.128, 3.044, 12.188], [4.61, 2.323, 12.326], [2.008, 9.028, 14.64], [2.964, 7.725, 15.858], [2.205, 8.729, 17.286], [9.454, 4.842, 15.606], [5.555, 3.44, 14.556], [7.673, 4.136, 15.9], [4.232, 6.245, 19.561], [9.429, 3.134, 17.716], [9.839, 9.506, 14.766], [2.228, 4.804, 15.64], [6.244, 6.281, 17.397], [2.295, 0.492, 14.718], [10.697, 7.884, 14.297], [9.47, 3.52, 14.414]]}, "run_times": ["melt and quench of 2 cells with the learned potential PET-MAD, 64 runs (168 atoms): 2,200 to 5,316 s each on 4 vCPUs (AMD EPYC, Intel Xeon).", "r²SCAN relaxation, 128 runs (168 atoms): 105 to 1,274 s each on 16 vCPUs (AMD EPYC, Intel Xeon).", "HSE06 single point, 4 runs (168 atoms): 670 to 1,073 s each on 16 vCPUs (AMD EPYC, Intel Xeon)."]}